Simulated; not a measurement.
{"series": "exchange with a surface group, as the reaction changes (crystal: GaAs; face: (110); cover of the other sites: none; other atom's group: H; at a surface Ga atom)", "what_changes": "the reaction", "about": "These values are gathered from the members' own records, and the series may have further members that aren't given here. A pair of members is compared in the methods that have both. The methods disagree on it if two put it in opposite orders, each by more than any stated margin, and it's otherwise too close to tell if one is within that margin. Signs are counted likewise. A percentage is null where the mean size is within the margin. Agreement between methods doesn't show that they're right.", "quantities": [{"quantity": "the barrier from the lowest earlier minimum on the surface to the saddle, in eV", "methods_and_checks": ["Plane-wave PAW DFT on slabs in the DFT code, with no zero-point terms. A learned potential proposed the structures, r²SCAN+rVV10 converged them, and any other method is a single point on those. This sort of step hasn't been checked against measurements. Where 17 of our saddles' energies from the gas were set against experiments, mostly for small molecules on silicon and metals, r²SCAN+rVV10 was off by 0.38 eV on average (70% of their mean size), and too low in 16. On the same structures the error was 0.30 eV (55%) in rev-vdW-DF2, 0.28 eV (51%) in RPBE. RPBE has no dispersion term, so can put a state that dispersion binds, as it does a large adsorbed molecule, far too high. The methods' agreement is therefore also counted without it."], "members": [{"member": "AsH₂C(CH₃)₃(g) + CH₃* → AsHC(CH₃)₃* + CH₄(g)", "note": "Its own record lists a doubt. In its lowest product the fragment is on a neighbouring Ga atom, and the group's own site is bare, so the reaction energy includes any difference between those sites.", "r²SCAN+rVV10": 1.21, "HSE06-D3(BJ)": 1.27, "rev-vdW-DF2": 1.16, "RPBE": 1.22, "ωB97M-V": 1.48}, {"member": "AsH₂C(CH₃)₃(g) + Cl* → AsHC(CH₃)₃* + HCl(g)", "note": "The path rises with no saddle."}, {"member": "AsH₃(g) + CH₃* → AsH₂* + CH₄(g)", "r²SCAN+rVV10": 1.02, "HSE06-D3(BJ)": 1.06, "rev-vdW-DF2": 1.0, "RPBE": 1.1, "ωB97M-V": 1.27}, {"member": "AsH₃(g) + Cl* → AsH₂* + HCl(g)", "note": "The path rises with no saddle."}, {"member": "H₂(g) + CH₃* → H* + CH₄(g)", "r²SCAN+rVV10": 1.36, "HSE06-D3(BJ)": 1.43, "rev-vdW-DF2": 1.37, "RPBE": 1.49, "ωB97M-V": 1.7}, {"member": "H₂(g) + Cl* → H* + HCl(g)", "note": "No path was found."}, {"member": "PH₃(g) + CH₃* → PH₂* + CH₄(g)", "r²SCAN+rVV10": 1.19, "HSE06-D3(BJ)": 1.23, "rev-vdW-DF2": 1.15, "RPBE": 1.24, "ωB97M-V": 1.43}, {"member": "PH₃(g) + Cl* → PH₂* + HCl(g)", "note": "The path rises with no saddle."}], "agreement": {"margin": 0.03, "all methods but RPBE": {"on_each_member's_sign": {"agree": 4, "disagree": 0}, "on_each_pair's_order": {"agree": 5, "disagree": 0, "too_close_to_tell": 1}}, "all methods": {"on_each_member's_sign": {"agree": 4, "disagree": 0}, "on_each_pair's_order": {"agree": 5, "disagree": 0, "too_close_to_tell": 1}}, "HSE06-D3(BJ) against r²SCAN+rVV10": {"on_each_member's_sign": {"agree": 4, "disagree": 0}, "on_each_pair's_order": {"agree": 5, "disagree": 0, "too_close_to_tell": 1}, "mean_difference": 0.0525, "mean_absolute_difference_as_percent_of_the_mean_size": 4.4, "mean_absolute_difference_in_changes_between_members_as_percent_of_their_mean_size": 10.6}, "rev-vdW-DF2 against r²SCAN+rVV10": {"on_each_member's_sign": {"agree": 4, "disagree": 0}, "on_each_pair's_order": {"agree": 5, "disagree": 0, "too_close_to_tell": 1}, "mean_difference": -0.025, "mean_absolute_difference_as_percent_of_the_mean_size": 2.5, "mean_absolute_difference_in_changes_between_members_as_percent_of_their_mean_size": 19.2}, "ωB97M-V against r²SCAN+rVV10": {"on_each_member's_sign": {"agree": 4, "disagree": 0}, "on_each_pair's_order": {"agree": 5, "disagree": 0, "too_close_to_tell": 1}, "mean_difference": 0.275, "mean_absolute_difference_as_percent_of_the_mean_size": 23.0, "mean_absolute_difference_in_changes_between_members_as_percent_of_their_mean_size": 30.8}, "RPBE against r²SCAN+rVV10": {"on_each_member's_sign": {"agree": 4, "disagree": 0}, "on_each_pair's_order": {"agree": 5, "disagree": 0, "too_close_to_tell": 1}, "mean_difference": 0.0675, "mean_absolute_difference_as_percent_of_the_mean_size": 5.6, "mean_absolute_difference_in_changes_between_members_as_percent_of_their_mean_size": 37.5}}}, {"quantity": "the largest rise on the whole way from the reactants to the products, any desorption included, in eV", "methods_and_checks": ["Plane-wave PAW DFT on slabs in the DFT code, with no zero-point terms. A learned potential proposed the structures, r²SCAN+rVV10 converged them, and any other method is a single point on those. This sort of step hasn't been checked against measurements. Where 17 of our saddles' energies from the gas were set against experiments, mostly for small molecules on silicon and metals, r²SCAN+rVV10 was off by 0.38 eV on average (70% of their mean size), and too low in 16. On the same structures the error was 0.30 eV (55%) in rev-vdW-DF2, 0.28 eV (51%) in RPBE. RPBE has no dispersion term, so can put a state that dispersion binds, as it does a large adsorbed molecule, far too high. The methods' agreement is therefore also counted without it."], "members": [{"member": "AsH₂C(CH₃)₃(g) + CH₃* → AsHC(CH₃)₃* + CH₄(g)", "note": "Its own record lists a doubt. In its lowest product the fragment is on a neighbouring Ga atom, and the group's own site is bare, so the reaction energy includes any difference between those sites.", "r²SCAN+rVV10": 1.21, "HSE06-D3(BJ)": 1.27, "rev-vdW-DF2": 1.16, "RPBE": 1.22, "ωB97M-V": 1.48}, {"member": "AsH₂C(CH₃)₃(g) + Cl* → AsHC(CH₃)₃* + HCl(g)", "note": "No saddle was found. Its own record lists a doubt. It counts from the gas bound at another site.", "r²SCAN+rVV10": 2.03, "HSE06-D3(BJ)": 2.11, "rev-vdW-DF2": 1.72, "RPBE": 1.28, "ωB97M-V": 2.1}, {"member": "AsH₃(g) + CH₃* → AsH₂* + CH₄(g)", "r²SCAN+rVV10": 1.02, "HSE06-D3(BJ)": 1.06, "rev-vdW-DF2": 1.0, "RPBE": 1.1, "ωB97M-V": 1.27}, {"member": "AsH₃(g) + Cl* → AsH₂* + HCl(g)", "note": "No saddle was found. Its own record lists a doubt.", "r²SCAN+rVV10": 1.45, "HSE06-D3(BJ)": 1.49, "rev-vdW-DF2": 1.2, "RPBE": 0.75, "ωB97M-V": 1.46}, {"member": "H₂(g) + CH₃* → H* + CH₄(g)", "r²SCAN+rVV10": 1.36, "HSE06-D3(BJ)": 1.43, "rev-vdW-DF2": 1.37, "RPBE": 1.56, "ωB97M-V": 1.7}, {"member": "H₂(g) + Cl* → H* + HCl(g)", "note": "No path was found."}, {"member": "PH₃(g) + CH₃* → PH₂* + CH₄(g)", "r²SCAN+rVV10": 1.19, "HSE06-D3(BJ)": 1.23, "rev-vdW-DF2": 1.15, "RPBE": 1.24, "ωB97M-V": 1.43}, {"member": "PH₃(g) + Cl* → PH₂* + HCl(g)", "note": "No saddle was found. Its own record lists a doubt.", "r²SCAN+rVV10": 1.81, "HSE06-D3(BJ)": 1.84, "rev-vdW-DF2": 1.56, "RPBE": 1.09, "ωB97M-V": 1.79}], "agreement": {"margin": 0.03, "all methods but RPBE": {"on_each_member's_sign": {"agree": 7, "disagree": 0}, "on_each_pair's_order": {"agree": 17, "disagree": 1, "too_close_to_tell": 3}}, "all methods": {"on_each_member's_sign": {"agree": 7, "disagree": 0}, "on_each_pair's_order": {"agree": 11, "disagree": 8, "too_close_to_tell": 2}}, "HSE06-D3(BJ) against r²SCAN+rVV10": {"on_each_member's_sign": {"agree": 7, "disagree": 0}, "on_each_pair's_order": {"agree": 20, "disagree": 0, "too_close_to_tell": 1}, "mean_difference": 0.0514, "mean_absolute_difference_as_percent_of_the_mean_size": 3.6, "mean_absolute_difference_in_changes_between_members_as_percent_of_their_mean_size": 5.1}, "rev-vdW-DF2 against r²SCAN+rVV10": {"on_each_member's_sign": {"agree": 7, "disagree": 0}, "on_each_pair's_order": {"agree": 19, "disagree": 1, "too_close_to_tell": 1}, "mean_difference": -0.13, "mean_absolute_difference_as_percent_of_the_mean_size": 9.2, "mean_absolute_difference_in_changes_between_members_as_percent_of_their_mean_size": 36.1}, "ωB97M-V against r²SCAN+rVV10": {"on_each_member's_sign": {"agree": 7, "disagree": 0}, "on_each_pair's_order": {"agree": 17, "disagree": 1, "too_close_to_tell": 3}, "mean_difference": 0.166, "mean_absolute_difference_as_percent_of_the_mean_size": 11.9, "mean_absolute_difference_in_changes_between_members_as_percent_of_their_mean_size": 39.5}, "RPBE against r²SCAN+rVV10": {"on_each_member's_sign": {"agree": 7, "disagree": 0}, "on_each_pair's_order": {"agree": 11, "disagree": 8, "too_close_to_tell": 2}, "mean_difference": -0.261, "mean_absolute_difference_as_percent_of_the_mean_size": 24.9, "mean_absolute_difference_in_changes_between_members_as_percent_of_their_mean_size": 115.3}}}, {"quantity": "the saddle's energy from the gas, in eV", "methods_and_checks": ["Plane-wave PAW DFT on slabs in the DFT code, with no zero-point terms. A learned potential proposed the structures, r²SCAN+rVV10 converged them, and any other method is a single point on those. This sort of step hasn't been checked against measurements. Where 17 of our saddles' energies from the gas were set against experiments, mostly for small molecules on silicon and metals, r²SCAN+rVV10 was off by 0.38 eV on average (70% of their mean size), and too low in 16. On the same structures the error was 0.30 eV (55%) in rev-vdW-DF2, 0.28 eV (51%) in RPBE. RPBE has no dispersion term, so can put a state that dispersion binds, as it does a large adsorbed molecule, far too high. The methods' agreement is therefore also counted without it."], "members": [{"member": "AsH₂C(CH₃)₃(g) + CH₃* → AsHC(CH₃)₃* + CH₄(g)", "note": "Its own record lists a doubt. In its lowest product the fragment is on a neighbouring Ga atom, and the group's own site is bare, so the reaction energy includes any difference between those sites.", "r²SCAN+rVV10": 0.11, "HSE06-D3(BJ)": -0.09, "rev-vdW-DF2": 0.28, "RPBE": 1.18, "ωB97M-V": 0.34}, {"member": "AsH₂C(CH₃)₃(g) + Cl* → AsHC(CH₃)₃* + HCl(g)", "note": "The path rises with no saddle."}, {"member": "AsH₃(g) + CH₃* → AsH₂* + CH₄(g)", "r²SCAN+rVV10": 0.31, "HSE06-D3(BJ)": 0.15, "rev-vdW-DF2": 0.47, "RPBE": 1.08, "ωB97M-V": 0.54}, {"member": "AsH₃(g) + Cl* → AsH₂* + HCl(g)", "note": "The path rises with no saddle."}, {"member": "H₂(g) + CH₃* → H* + CH₄(g)", "r²SCAN+rVV10": 1.28, "HSE06-D3(BJ)": 1.31, "rev-vdW-DF2": 1.31, "RPBE": 1.56, "ωB97M-V": 1.58}, {"member": "H₂(g) + Cl* → H* + HCl(g)", "note": "No path was found."}, {"member": "PH₃(g) + CH₃* → PH₂* + CH₄(g)", "r²SCAN+rVV10": 0.29, "HSE06-D3(BJ)": 0.18, "rev-vdW-DF2": 0.43, "RPBE": 1.03, "ωB97M-V": 0.56}, {"member": "PH₃(g) + Cl* → PH₂* + HCl(g)", "note": "The path rises with no saddle."}], "agreement": {"margin": 0.03, "all methods but RPBE": {"on_each_member's_sign": {"agree": 3, "disagree": 1}, "on_each_pair's_order": {"agree": 5, "disagree": 0, "too_close_to_tell": 1}}, "all methods": {"on_each_member's_sign": {"agree": 3, "disagree": 1}, "on_each_pair's_order": {"agree": 3, "disagree": 2, "too_close_to_tell": 1}}, "HSE06-D3(BJ) against r²SCAN+rVV10": {"on_each_member's_sign": {"agree": 3, "disagree": 1}, "on_each_pair's_order": {"agree": 5, "disagree": 0, "too_close_to_tell": 1}, "mean_difference": -0.11, "mean_absolute_difference_as_percent_of_the_mean_size": 25.1, "mean_absolute_difference_in_changes_between_members_as_percent_of_their_mean_size": 21.0}, "rev-vdW-DF2 against r²SCAN+rVV10": {"on_each_member's_sign": {"agree": 4, "disagree": 0}, "on_each_pair's_order": {"agree": 5, "disagree": 0, "too_close_to_tell": 1}, "mean_difference": 0.125, "mean_absolute_difference_as_percent_of_the_mean_size": 25.1, "mean_absolute_difference_in_changes_between_members_as_percent_of_their_mean_size": 12.5}, "ωB97M-V against r²SCAN+rVV10": {"on_each_member's_sign": {"agree": 4, "disagree": 0}, "on_each_pair's_order": {"agree": 5, "disagree": 0, "too_close_to_tell": 1}, "mean_difference": 0.258, "mean_absolute_difference_as_percent_of_the_mean_size": 51.8, "mean_absolute_difference_in_changes_between_members_as_percent_of_their_mean_size": 7.1}, "RPBE against r²SCAN+rVV10": {"on_each_member's_sign": {"agree": 4, "disagree": 0}, "on_each_pair's_order": {"agree": 3, "disagree": 2, "too_close_to_tell": 1}, "mean_difference": 0.715, "mean_absolute_difference_as_percent_of_the_mean_size": 143.7, "mean_absolute_difference_in_changes_between_members_as_percent_of_their_mean_size": 68.0}}}, {"quantity": "the adsorption energy, in eV", "methods_and_checks": ["Plane-wave PAW DFT on slabs in the DFT code, with no zero-point terms. A learned potential proposed the structures, r²SCAN+rVV10 converged them, and any other method is a single point on those. This sort of step hasn't been checked against measurements. Where 17 of our saddles' energies from the gas were set against experiments, mostly for small molecules on silicon and metals, r²SCAN+rVV10 was off by 0.38 eV on average (70% of their mean size), and too low in 16. On the same structures the error was 0.30 eV (55%) in rev-vdW-DF2, 0.28 eV (51%) in RPBE. RPBE has no dispersion term, so can put a state that dispersion binds, as it does a large adsorbed molecule, far too high. The methods' agreement is therefore also counted without it."], "members": [{"member": "AsH₂C(CH₃)₃(g) + CH₃* → AsHC(CH₃)₃* + CH₄(g)", "note": "Its own record lists a doubt. In its lowest product the fragment is on a neighbouring Ga atom, and the group's own site is bare, so the reaction energy includes any difference between those sites.", "r²SCAN+rVV10": -1.1, "HSE06-D3(BJ)": -1.36, "rev-vdW-DF2": -0.88, "RPBE": -0.04, "ωB97M-V": -1.14}, {"member": "AsH₂C(CH₃)₃(g) + Cl* → AsHC(CH₃)₃* + HCl(g)", "note": "Its own record lists a doubt.", "r²SCAN+rVV10": -1.24, "HSE06-D3(BJ)": -1.51, "rev-vdW-DF2": -1.0, "RPBE": -0.18, "ωB97M-V": -1.29}, {"member": "AsH₃(g) + CH₃* → AsH₂* + CH₄(g)", "r²SCAN+rVV10": -0.71, "HSE06-D3(BJ)": -0.9, "rev-vdW-DF2": -0.53, "RPBE": -0.02, "ωB97M-V": -0.73}, {"member": "AsH₃(g) + Cl* → AsH₂* + HCl(g)", "note": "Its own record lists a doubt.", "r²SCAN+rVV10": -0.88, "HSE06-D3(BJ)": -1.07, "rev-vdW-DF2": -0.68, "RPBE": -0.17, "ωB97M-V": -0.9}, {"member": "H₂(g) + CH₃* → H* + CH₄(g)", "r²SCAN+rVV10": -0.08, "HSE06-D3(BJ)": -0.12, "rev-vdW-DF2": -0.06, "RPBE": 0.07, "ωB97M-V": -0.12}, {"member": "H₂(g) + Cl* → H* + HCl(g)", "r²SCAN+rVV10": -0.11, "HSE06-D3(BJ)": -0.14, "rev-vdW-DF2": -0.08, "RPBE": 0.06, "ωB97M-V": -0.15}, {"member": "PH₃(g) + CH₃* → PH₂* + CH₄(g)", "r²SCAN+rVV10": -0.9, "HSE06-D3(BJ)": -1.05, "rev-vdW-DF2": -0.72, "RPBE": -0.21, "ωB97M-V": -0.87}, {"member": "PH₃(g) + Cl* → PH₂* + HCl(g)", "note": "Its own record lists a doubt.", "r²SCAN+rVV10": -1.06, "HSE06-D3(BJ)": -1.2, "rev-vdW-DF2": -0.86, "RPBE": -0.34, "ωB97M-V": -1.03}], "agreement": {"margin": 0.03, "all methods but RPBE": {"on_each_member's_sign": {"agree": 8, "disagree": 0}, "on_each_pair's_order": {"agree": 25, "disagree": 0, "too_close_to_tell": 3}}, "all methods": {"on_each_member's_sign": {"agree": 5, "disagree": 2, "too_close_to_tell": 1}, "on_each_pair's_order": {"agree": 19, "disagree": 4, "too_close_to_tell": 5}}, "HSE06-D3(BJ) against r²SCAN+rVV10": {"on_each_member's_sign": {"agree": 8, "disagree": 0}, "on_each_pair's_order": {"agree": 26, "disagree": 0, "too_close_to_tell": 2}, "mean_difference": -0.159, "mean_absolute_difference_as_percent_of_the_mean_size": 20.9, "mean_absolute_difference_in_changes_between_members_as_percent_of_their_mean_size": 21.0}, "rev-vdW-DF2 against r²SCAN+rVV10": {"on_each_member's_sign": {"agree": 8, "disagree": 0}, "on_each_pair's_order": {"agree": 25, "disagree": 0, "too_close_to_tell": 3}, "mean_difference": 0.159, "mean_absolute_difference_as_percent_of_the_mean_size": 20.9, "mean_absolute_difference_in_changes_between_members_as_percent_of_their_mean_size": 18.2}, "ωB97M-V against r²SCAN+rVV10": {"on_each_member's_sign": {"agree": 8, "disagree": 0}, "on_each_pair's_order": {"agree": 26, "disagree": 0, "too_close_to_tell": 2}, "mean_difference": -0.0187, "mean_absolute_difference_as_percent_of_the_mean_size": 4.4, "mean_absolute_difference_in_changes_between_members_as_percent_of_their_mean_size": 7.0}, "RPBE against r²SCAN+rVV10": {"on_each_member's_sign": {"agree": 5, "disagree": 2, "too_close_to_tell": 1}, "on_each_pair's_order": {"agree": 19, "disagree": 4, "too_close_to_tell": 5}, "mean_difference": 0.656, "mean_absolute_difference_as_percent_of_the_mean_size": 86.3, "mean_absolute_difference_in_changes_between_members_as_percent_of_their_mean_size": 77.3}}}, {"quantity": "the reaction energy, in eV", "methods_and_checks": ["Plane-wave PAW DFT on slabs in the DFT code, with no zero-point terms. A learned potential proposed the structures, r²SCAN+rVV10 converged them, and any other method is a single point on those. This sort of step hasn't been checked against measurements. Where 17 of our saddles' energies from the gas were set against experiments, mostly for small molecules on silicon and metals, r²SCAN+rVV10 was off by 0.38 eV on average (70% of their mean size), and too low in 16. On the same structures the error was 0.30 eV (55%) in rev-vdW-DF2, 0.28 eV (51%) in RPBE. RPBE has no dispersion term, so can put a state that dispersion binds, as it does a large adsorbed molecule, far too high. The methods' agreement is therefore also counted without it."], "members": [{"member": "AsH₂C(CH₃)₃(g) + CH₃* → AsHC(CH₃)₃* + CH₄(g)", "note": "Its own record lists a doubt. In its lowest product the fragment is on a neighbouring Ga atom, and the group's own site is bare, so the reaction energy includes any difference between those sites.", "r²SCAN+rVV10": -0.98, "HSE06-D3(BJ)": -1.16, "rev-vdW-DF2": -0.98, "RPBE": -0.61, "ωB97M-V": -0.96}, {"member": "AsH₂C(CH₃)₃(g) + Cl* → AsHC(CH₃)₃* + HCl(g)", "note": "Its own record lists a doubt.", "r²SCAN+rVV10": 0.48, "HSE06-D3(BJ)": 0.27, "rev-vdW-DF2": 0.42, "RPBE": 0.79, "ωB97M-V": 0.45}, {"member": "AsH₃(g) + CH₃* → AsH₂* + CH₄(g)", "r²SCAN+rVV10": -0.91, "HSE06-D3(BJ)": -1.02, "rev-vdW-DF2": -0.9, "RPBE": -0.84, "ωB97M-V": -0.87}, {"member": "AsH₃(g) + Cl* → AsH₂* + HCl(g)", "note": "Its own record lists a doubt.", "r²SCAN+rVV10": 0.57, "HSE06-D3(BJ)": 0.42, "rev-vdW-DF2": 0.52, "RPBE": 0.58, "ωB97M-V": 0.57}, {"member": "H₂(g) + CH₃* → H* + CH₄(g)", "r²SCAN+rVV10": -0.32, "HSE06-D3(BJ)": -0.3, "rev-vdW-DF2": -0.29, "RPBE": -0.52, "ωB97M-V": -0.32}, {"member": "H₂(g) + Cl* → H* + HCl(g)", "r²SCAN+rVV10": 1.14, "HSE06-D3(BJ)": 1.13, "rev-vdW-DF2": 1.11, "RPBE": 0.89, "ωB97M-V": 1.09}, {"member": "PH₃(g) + CH₃* → PH₂* + CH₄(g)", "r²SCAN+rVV10": -0.71, "HSE06-D3(BJ)": -0.79, "rev-vdW-DF2": -0.71, "RPBE": -0.67, "ωB97M-V": -0.66}, {"member": "PH₃(g) + Cl* → PH₂* + HCl(g)", "note": "Its own record lists a doubt.", "r²SCAN+rVV10": 0.75, "HSE06-D3(BJ)": 0.64, "rev-vdW-DF2": 0.7, "RPBE": 0.75, "ωB97M-V": 0.76}], "agreement": {"margin": 0.03, "all methods but RPBE": {"on_each_member's_sign": {"agree": 8, "disagree": 0}, "on_each_pair's_order": {"agree": 28, "disagree": 0}}, "all methods": {"on_each_member's_sign": {"agree": 8, "disagree": 0}, "on_each_pair's_order": {"agree": 24, "disagree": 4}}, "HSE06-D3(BJ) against r²SCAN+rVV10": {"on_each_member's_sign": {"agree": 8, "disagree": 0}, "on_each_pair's_order": {"agree": 28, "disagree": 0}, "mean_difference": -0.104, "mean_absolute_difference_as_percent_of_the_mean_size": 14.8, "mean_absolute_difference_in_changes_between_members_as_percent_of_their_mean_size": 9.6}, "rev-vdW-DF2 against r²SCAN+rVV10": {"on_each_member's_sign": {"agree": 8, "disagree": 0}, "on_each_pair's_order": {"agree": 28, "disagree": 0}, "mean_difference": -0.0187, "mean_absolute_difference_as_percent_of_the_mean_size": 3.9, "mean_absolute_difference_in_changes_between_members_as_percent_of_their_mean_size": 4.0}, "ωB97M-V against r²SCAN+rVV10": {"on_each_member's_sign": {"agree": 8, "disagree": 0}, "on_each_pair's_order": {"agree": 28, "disagree": 0}, "mean_difference": 0.005, "mean_absolute_difference_as_percent_of_the_mean_size": 3.4, "mean_absolute_difference_in_changes_between_members_as_percent_of_their_mean_size": 4.0}, "RPBE against r²SCAN+rVV10": {"on_each_member's_sign": {"agree": 8, "disagree": 0}, "on_each_pair's_order": {"agree": 24, "disagree": 4}, "mean_difference": 0.0438, "mean_absolute_difference_as_percent_of_the_mean_size": 21.3, "mean_absolute_difference_in_changes_between_members_as_percent_of_their_mean_size": 25.7}}}]}